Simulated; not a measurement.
{"formula": "Ca2AlSi", "space_group": "P2_1/m", "property": "plasma frequency and Fermi velocity", "method": {"name": "r²SCAN", "program": "The DFT code and BoltzTraP2 26.3.1", "known_error": "In our tests on 28 metals, its plasma frequencies missed the measured ones by 13% in the median and were mostly too high, most of all in the magnets Fe and FeSn, at 1.7 and 2.6 times the measured."}, "notes": ["BoltzTraP2 interpolated the bands from 270 irreducible k-points. The sums over the Fermi surface are at 300 K, without spin–orbit coupling. The plasma frequency is Drude's, unscreened. All electrons are taken to have one mean free path λ, which isn't calculated. Correlations that make electrons heavier are left out."], "values": {"plasma_frequency_eV": 2.5, "rms_fermi_velocity_1e5_m_per_s": 3.97, "resistivity_times_mean_free_path_1e-16_ohm_m2": 33.2, "lowest_plasma_frequency_eV": 1.79, "highest_plasma_frequency_eV": 2.94, "resistivity_times_mean_free_path_along_best_axis_1e-16_ohm_m2": 26.7, "resistivity_times_mean_free_path_along_worst_axis_1e-16_ohm_m2": 52.4}, "structure": {"cell": {"a": 6.028, "b": 4.122, "c": 8.786, "beta": 106.98}, "sites": [["Ca", "2e", 0.2007, 0.25, 0.423], ["Ca", "2e", 0.7202, 0.25, 0.9345], ["Al", "2e", 0.6465, 0.25, 0.2816], ["Si", "2e", 0.1552, 0.25, 0.7842]], "relaxed_in": "r²SCAN", "starting_structure": "a calculated one from the Alexandria database"}, "ground_state": {"method": "r²SCAN", "program": "dft", "energy_above_hull_meV_per_atom": 35, "magnetic_order": "none"}, "notes_on_the_results": {"notes": ["The plasma frequency is 2.94 eV at 13° from the normal to the ab plane, 2.63 along b and 1.79 at 13° from a, with a root mean square of 2.50. On their own k-mesh, these sums have 0.40 states per eV and atom at the Fermi level.", "The resistivity times λ is 26.7 × 10⁻¹⁶ Ω m² at 10° from the normal to the ab plane, 29.7 along b and 52.4 at 10° from a, with a harmonic mean of 33.2.", "The remaining notes are on the crystal's structure and ground state.", "Another structure of this formula, one built by analogy with a form of Ca₂GaSi, in space group Amm2, lies 14 meV per atom below the crystal."]}, "run_times": {"this_property": ["r²SCAN single point with band energies, 3 runs (8 atoms, 240 k-points): from 8 s (bands at 270 k-points) to 12 s (bands at 320 k-points) on 16 vCPUs (Intel Xeon), summing to 29 s.", "BoltzTraP2, band interpolation and Boltzmann transport, 2 runs (8 atoms, 5 bands): 2 s (105 irreducible k-points) and 2 s (270 irreducible k-points) on 4 vCPUs (AMD EPYC).", "Together these used 8.0 vCPU-minutes."]}}